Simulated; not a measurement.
{"formula": "TiTaZn4", "space_group": "F-43m", "property": "optical response and colour of a metal", "method": {"name": "r²SCAN", "program": "dft", "known_error": "In our tests on 21 metals, its reflectance near 633 nm missed the measured one by 4 percentage points in the median, but by 19 to 28 in copper, TiN and AuAl₂, and in an earlier test by 38 in VN."}, "notes": ["The spectrum is that of independent particles, without local fields or spin–orbit coupling. The free electrons' damping isn't calculated, but taken as 0.1 eV. The transitions between bands are smeared by 0.1 eV, and their lifetimes, which would smooth peaks and dips, are left out.", "A reflectance is a flat surface's at normal incidence, and the colour is that of its mirror reflection in daylight. They and ε are means over polarisations. The film is free-standing and has that mean ε, and the sunlight is AM1.5G. The sphere is far smaller than the wavelength, and a value for a range is a mean over photon energy.", "These are the figures of the magnetic order that is given, and can change much with that order. The plasma energy and colour can be far off if the moments are false. Its magnetic order, with its orbitals, has less symmetry than the structure, and so adds to any difference between polarisations. Domains, or warmth, would average that part out.", "The lowest plasmon is taken as the first energy at which ε₁ rises through zero with an ε₂ under 2, or under 5 if that zero is sharp. The strongest peak of energy loss can lie far higher. Over 8 eV ε₁ often grazes zero, so the plasmon can be many eV wide, and another zero could have counted. Its energy hasn't been tested against measurement.", "The remaining notes are on the crystal's structure and ground state.", "r²SCAN can give a metal moments that are too large, or that the real one lacks, and can choose the wrong order."], "caution": "The crystal's structure or ground state is in some doubt; see the notes after the results.", "structure": {"cell": {"a": 7.054}, "sites": [["Ti", "4a", 0, 0, 0], ["Ta", "4c", 0.25, 0.25, 0.25], ["Zn", "16e", 0.6249, 0.6249, 0.6249]], "relaxed_in": "r²SCAN", "starting_structure": "a calculated one from the Alexandria database"}, "values": {"unscreened_plasma_energy_of_free_electrons_eV": 2.52, "lowest_plasmon_eV": 15.62, "interband_onset_eV": null, "reflectance_percent": {"450 nm": 47, "550 nm": 53, "633 nm": 54, "650 nm": 54}, "permittivity_at_633_nm": {"ε1": -0.62, "ε2": 19}, "interband_ε2": {"0.5 eV": 76, "0.75 eV": 54, "1 eV": 44, "1.25 eV": 34, "1.5 eV": 28, "2 eV": 19, "3 eV": 13, "5 eV": 7.7}, "plasmonic_quality_−ε1/ε2_at_633_nm": 0.03, "colour_CIELAB": {"L*": 77, "a*": -1, "b*": 4, "C*": 5}, "sunlight_absorbed_by_an_opaque_piece_percent": 42, "daylight_through_a_10_nm_film_percent": 25, "absorption_of_a_small_sphere_in_water_um2_per_um3": {"400 to 700 nm": 16, "700 to 1350 nm": 4.8}, "mean_interband_ε2_from_800_to_2500_nm": 44}, "ground_state": {"method": "r²SCAN", "program": "dft", "energy_above_hull_meV_per_atom": 58, "magnetic_order": "antiferromagnetic"}, "notes_on_the_results": {"notes": ["The mean ε₁ first rises through zero at 0.20 eV, but with an ε₂ of 156 that is too damped to count as a plasmon. The lowest zero that is sharp, or has little loss, is the plasmon at 15.62 eV.", "Up to 8 eV, the mean ε₂ of the transitions between bands has a local peak of 17 at 6.2 eV. It is already over 1 at 0.3 eV, the lowest energy that is looked at, so no onset is given. A clear window, in which it stays under 1 just above the plasmon, is looked for only where the plasmon lies under 5 eV.", "At 633 nm, depending on the polarisation, the reflectance runs from 52 to 55%, a contrast of 3 points.", "Between 0.5 and 5 eV, a small sphere of it in water absorbs with its most prominent peak at 4.18 eV, where its cross-section for each volume is 44 μm² per μm³ and ε is 0.55 + 7.4i for the polarisation that absorbs most. The sphere's plasmon needs ε₁ near −3.5 and a small ε₂.", "From 2.37 eV to 2.99 eV, ε₁ is negative for one polarisation and positive for another, and that is the widest of several such stretches. But to count as hyperbolic it has to be larger in size than ε₂ in both, and no such range is 0.05 eV wide. Within that stretch it comes nearest at 2.60 eV, where ε is −0.76 + 14i at 45° from a and 0.79 + 14i at 55° from b.", "The remaining notes are on the crystal's structure and ground state.", "In its magnetic order, a distortion strains the crystal by up to 0.8% and shifts atoms by up to 0.03 Å, which is averaged out in the structure that is given."]}, "run_times": {"this_property": ["r²SCAN single point with independent-particle optics (12 atoms, 500 k-points, 150 bands, k·p interpolation between the k-points, spin-polarised): 64 s on 16 vCPUs (AMD EPYC)."]}}